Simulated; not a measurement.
{"formula": "Mg2Sn2As3P", "space_group": "C2", "property": "point defect", "of": {"defect": "As vacancy", "site": ["As", "2a", 0, 0.2578, 0]}, "method": {"name": "r²SCAN+rVV10 supercell at one k-point, searched from several starting structures in PBEsol, corrected for its size, and set against HSE06's band edges", "program": "VASP 6.6.1, with our DFT code for the band edges and the permittivity, and pydefect 0.10.1 for the correction", "known_error": "Seven anion vacancies' levels were 0.6 eV from measured ones on average; formation energies were 0.5 eV off for Schottky and Frenkel pairs, nearly all in halides, and a like calculation of neutral oxygen vacancies was 0.8 eV off."}, "notes": ["Charges from +3 to −1 were calculated, in a supercell of 48 atoms whose images lie 11.2 Å apart. There, at one mean-value k-point, away from Γ, VASP relaxed 13 defect structures with PBEsol, and then, with r²SCAN+rVV10, the best at each charge that the defect held. A relaxation stops, often at its first step in the second functional, once it is predicted to gain under 4 meV more in the first or 8 meV in the second, and that gain is counted. One that runs out of steps may have up to 50 meV left. The size correction (after Kumagai and Oba) uses a static permittivity of 11.3 to 12.2 by axis. Of two sites it is on the one that is lowest at a charge of +3, by 0.00 eV in PBEsol. Its other charges were started only there, and on another site its levels may differ.", "The remaining notes are on the crystal's structure and ground state.", "The gap in r²SCAN+rVV10 is typically 20 to 30% too narrow, by our tests."], "values": {"host_band_gap_eV": 1.49, "stable_charges": [1, 0, -1], "transition_levels": [{"charges": "+1/0", "above_valence_band_eV": 0.52, "below_conduction_band_eV": 0.96}, {"charges": "0/-1", "above_valence_band_eV": 0.78, "below_conduction_band_eV": 0.71}], "formation_energy_with_fermi_level_at_valence_band_top_eV": {"+1": 1.41, "0": 1.93, "-1": 2.71}, "formation_energy_with_fermi_level_in_mid_gap_eV": 1.93, "growth_for_these_energies": {"favours_the_defect": "most", "chemical_potentials_from_elements_at_0_K_eV": {"As": -0.18}, "in_equilibrium_with": ["solid Sn₄As₃ from the Materials Project", "solid Mg₃P₂ from the Materials Project", "solid MgP₄ from the Materials Project", "solid MgSnAs₂ from the Materials Project"]}, "unpaired_electrons": {"+1": 0, "0": 1, "-1": 0}, "capture_of_a_carrier": {"charge_before": -1, "captures": "hole", "zero_phonon_line_eV": 0.78, "relaxation_energy_eV": 0.24, "mean_phonon_energy_meV": 16, "huang_rhys_factor": 15.1, "classical_barrier_to_nonradiative_capture_eV": 0.29, "emission_peak_if_radiative_eV": 0.53, "emission_width_at_300_K_eV": 0.27}}, "structure": {"cell": {"a": 13.186, "b": 6.044, "c": 6.004, "beta": 116.86}, "sites": [["Mg", "4c", 0.121, 0, 0.8629], ["Sn", "4c", 0.1242, 0.5105, 0.3777], ["As", "2a", 0, 0.2578, 0], ["As", "4c", 0.2502, 0.2579, 0.7533], ["P", "2b", 0, 0.7493, 0.5]], "relaxed_in": "r²SCAN+rVV10", "starting_structure": "a calculated one from the Open Quantum Materials Database"}, "ground_state": {"method": "r²SCAN+rVV10", "program": "our DFT code", "energy_above_hull_meV_per_atom": 2, "magnetic_order": "none"}, "notes_on_the_results": {"notes": ["Aligned by the mean electrostatic potential, HSE06's valence-band top lies 0.20 eV below r²SCAN+rVV10's, and its conduction-band bottom 0.11 eV above r²SCAN+rVV10's, whose gap is 1.17 eV with the supercell's settings. These values leave out spin–orbit coupling, which narrows the ground state's gap by 0.05 eV. Unless it is said below, a deep level stays put while those edges move, so its depth changes by that edge's shift.", "At a charge of +1, its 2 nearest Mg (at first 2.61 Å away) move about 0.3 Å outwards, and its 2 nearest Sn (at first 2.61 Å away) move about 0.3 Å inwards. At a charge of 0, with one unpaired electron and 66% of the atoms' spin on two Sn and two As, its 2 nearest Mg (at first 2.61 Å away) move about 0.05 Å outwards, and its 2 nearest Sn (at first 2.61 Å away) move about 0.3 Å inwards. At a charge of −1, its 2 nearest Mg (at first 2.61 Å away) move about 0.25 Å inwards, and its 2 nearest Sn (at first 2.61 Å away) move about 0.35 Å inwards.", "These energies put the crystal 2 meV per atom above its competing phases of other formulas, which is within the functional's error, so it is taken as level with them, which narrows the chemical potentials' range or fixes them.", "At a charge of −1 the defect can capture a hole from the valence-band top, which frees 0.78 eV. The atoms then move, by 5.3 amu^½ Å in mass-weighted distance, and give 0.24 eV to phonons, so the emission peaks at 0.53 eV. Of that relaxation, 0.03 eV is the correction for the cell's size, mostly for the ions' polarisation beyond it. The motion and its forces are only those within the cell. By the forces that set off that motion, the phonons' mean energy is 16 meV, and so the Huang–Rhys factor is 15. That makes the band 0.15 eV wide at half its height in the cold, and 0.27 eV at 300 K. The two states' parabolas cross 0.29 eV up, which is the classical barrier to capture without light. Any error in HSE06's gap passes into these energies. Stiff modes rule the phonons' mean energy, so the Huang–Rhys factor is a lower bound. In our tests in GaN, this method's emission peaks were 0.15 to 0.9 eV too low."]}, "run_times": {"this_property": ["Our DFT code, r²SCAN single point, 2 runs (8 atoms): 10 s (50 k-points) and 17 s (200 k-points) on 4 vCPUs (AMD EPYC).", "Our DFT code, r²SCAN single point with band energies, 3 runs (8 atoms): from 8 s (50 k-points, bands at 5 k-points) to 20 s (50 k-points, bands at 106 k-points) on 4 vCPUs (AMD EPYC), summing to 47 s.", "Our DFT code, HSE06 single point with band energies (8 atoms, 75 k-points, bands at 3 k-points): 2.0 min on 16 vCPUs (AMD EPYC).", "Our DFT code, r²SCAN DFPT Γ-point phonons, permittivity and Born charges with their ground state (8 atoms, 120 k-points, 8×8×8 k-mesh for the density and further k-points of its own for the field's response): 2.8 min on 16 vCPUs (AMD EPYC).", "pydefect, finite-size charge corrections, 13 runs: 2 to 3 s each on 4 vCPUs (AMD EPYC), summing to 28 s.", "Its runs, timed or not, include those on the perfect crystal, and any on an element, but not those behind its hull of competing phases."]}}